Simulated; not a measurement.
{"material": "amorphous SiO₂/largely crystalline HfO₂ with an oxide layer of 75% Zr and 25% Hg", "family": "dipole layers between amorphous silica and largely crystalline hafnia", "design": {"dopant": "Zr", "codopant": "Hg", "share": 25}, "added_cations_1e14_per_cm2": {"Hg": 1.81, "Zr": 5.44}, "method": "Learned potentials made this structure. NEP89 quenched the two films, and PET-MAD relaxed them, and then, with every mass set to 25 u, melted the middle of the stack at 5000 K, held it at 3200 K for 4.5 ps, cooled it to 1400 K in 9 ps and then to 100 K, and relaxed it. r²SCAN at 500 eV (PAW, Γ point, dipole correction) then relaxed it for up to 12 steps, towards 0.12 eV/Å. Atoms tagged 0 stayed where the potentials put them, and those tagged 2 moved as one body. The undoped stacks' and crystalline oxides' values were calculated beforehand in the DFT code, with the same PAW files. A threshold shift is the vacuum step of a blank, which is the same stack with a layer of HfO₂, less this stack's.", "check_against_measurements": "This method missed its check: for six elements, differences between mean shifts were 0.32 V off, where 0.25 was allowed and predicting no change gives 0.44. That supports a large change's direction, and not its size. The other quantities are unchecked. No measured shift was compared for Hg. No measured shift was compared for Zr.", "limits": "There is no silicon channel, gate metal or fixed charge, and the layer was put at the interface by hand. The potentials have no explicit long-range electrostatics. PET-MAD's energies favour large dipoles more than r²SCAN's do, so it probably exaggerates differences between layers. The slab's free faces can set its gap. The melt's height is fixed by an assumed volume for each oxide, which the added thickness mostly repeats.", "note": "This is one small glass. Its step scatters from glass to glass by 0.6 to 1.2 V, depending on the layer, so only the mean of many is a prediction. A state's shares are as the DFT code divides it among the atoms, and another division would give other shares.", "zero_of_the_shifts": "The blank only adds HfO₂ to HfO₂, which should shift nothing, yet its vacuum step lies 0.26 ± 0.05 V from that of the stack with no layer, for an unknown cause. So the zero of these shifts is unsure by about that much, and those from the blank were mostly more negative than the measured ones.", "threshold_shift_of_all_cells_V": {"mean": -0.465, "standard_error": 0.078, "cells": 104, "mean_from_the_stack_with_no_layer": -0.166}, "left_out_of_the_mean_because": "the gap was under 0.2 eV", "r2SCAN": {"vacuum_step_hafnia_less_silica_eV": -0.926, "slab_gap_eV": 0.024, "highest_filled_state_shares": {"O": 0.96, "Si": 0.02, "Hf": 0.01, "Zr": 0.01, "Hg": 0.0}, "lowest_empty_state_shares": {"O": 0.95, "Si": 0.0, "Hf": 0.03, "Zr": 0.01, "Hg": 0.01}, "threshold_shift_V": 0.192, "largest_force_left_eV_per_angstrom": 0.057, "dopants": {"Hg": {"effective_coordination_number": 2.02, "oxygen_bond_angstrom": 2.374, "share_of_its_oxygens_on_Si": 1.0, "share_of_its_oxygens_on_Hf": 0.25}, "Zr": {"effective_coordination_number": 4.8, "oxygen_bond_angstrom": 2.058, "share_of_its_oxygens_on_Si": 0.48, "share_of_its_oxygens_on_Hf": 0.44}}, "Si_O_Si_bridges": 38, "oxygens_on_one_Si": 20, "O_O_bonds": 0}, "structure_from_the_learned_potentials": {"cell_angstrom": [10.5, 10.5, 29.0], "elements": "O O Si O O O O O O O Si O O O Si Si O O Si Si O O Si Si O O Si O Si Si O Si Si Si Si Si O Si Si O Si O Si O O O O O Si O O O O O O Si O O O O O O O Si O O Si O O O O O O Hf Hf Hf O O O Hf O O O O O Hf O O O Hf Hf Hf O O O Hf O O O O O Hf O O O O O O O Hf O O O O Hf O Hf O O Hf Hf O O O Hf O O O O O Hf O Hf Hf Hf Hf O Hf O O O Hf O Hf O Zr O O O O O Zr O Hg O O Zr Zr Zr O O Hg Zr O O O", "tags": "1010001011010010111101101000001110001111111110101111000010000010000101112211222121112211111212222121121221212212111112122111222222211112111222211111111111111111111111", "positions_angstrom": [[8.792, 9.065, 9.966], [10.096, 2.97, 6.062], [10.269, 9.544, 10.653], [10.276, 7.886, 8.185], [8.275, 9.634, 7.542], [0.673, 5.413, 7.304], [6.259, 6.824, 10.216], [6.567, 9.819, 5.397], [1.214, 6.109, 9.632], [2.483, 2.932, 14.836], [7.968, 6.648, 6.411], [8.498, 3.728, 16.098], [10.433, 0.871, 7.607], [6.603, 4.826, 8.403], [9.345, 7.132, 14.649], [10.237, 1.318, 6.052], [5.926, 4.422, 11.069], [9.814, 2.182, 18.059], [0.961, 6.14, 16.377], [2.285, 5.424, 10.631], [8.426, 7.992, 5.555], [4.282, 2.058, 11.146], [7.858, 4.341, 14.741], [3.906, 7.888, 7.961], [3.752, 6.045, 10.45], [9.047, 0.356, 5.428], [1.273, 0.52, 8.438], [5.052, 3.951, 6.582], [8.095, 9.594, 5.929], [8.754, 8.41, 8.494], [2.123, 6.785, 15.483], [4.744, 7.283, 10.643], [3.308, 2.488, 9.916], [2.573, 0.771, 5.898], [4.541, 2.48, 7.032], [5.128, 10.182, 6.062], [0.283, 8.18, 11.309], [1.05, 7.397, 12.48], [7.794, 9.96, 14.51], [8.697, 8.589, 14.364], [6.769, 5.297, 9.98], [4.726, 7.753, 12.183], [3.826, 3.79, 14.742], [2.544, 3.869, 10.318], [1.715, 5.944, 12.052], [2.347, 10.496, 7.334], [6.327, 4.799, 15.009], [4.578, 6.407, 7.812], [9.068, 3.622, 10.035], [10.144, 3.307, 11.17], [7.898, 2.483, 10.455], [8.347, 5.082, 10.255], [7.896, 7.128, 7.98], [5.435, 1.147, 6.744], [3.135, 2.264, 6.236], [9.962, 4.317, 7.024], [8.016, 0.554, 13.347], [4.354, 2.448, 8.639], [2.32, 7.533, 7.722], [6.473, 6.124, 6.054], [8.878, 5.3, 6.301], [1.109, 0.936, 5.217], [4.245, 8.373, 9.492], [0.96, 6.769, 8.198], [9.624, 3.639, 8.471], [4.681, 8.892, 6.948], [5.628, 5.337, 7.205], [2.041, 1.609, 9.361], [3.78, 10.468, 5.138], [10.016, 0.314, 11.552], [0.696, 4.58, 16.199], [0.833, 9.88, 9.476], [5.706, 5.697, 21.851], [6.961, 2.195, 23.432], [8.383, 3.812, 18.221], [5.881, 2.081, 19.722], [8.429, 5.699, 22.038], [5.707, 2.196, 21.85], [5.669, 0.446, 23.807], [5.635, 5.887, 16.438], [5.667, 7.452, 23.807], [9.794, 3.916, 20.137], [2.234, 8.29, 13.077], [9.365, 5.692, 18.354], [0.414, 3.948, 23.799], [9.546, 7.447, 22.325], [1.927, 2.565, 17.815], [1.777, 7.482, 20.138], [7.052, 7.307, 19.658], [5.857, 9.199, 19.776], [8.458, 0.473, 18.48], [6.963, 9.194, 23.432], [9.78, 0.5, 20.147], [3.182, 2.198, 22.047], [5.71, 9.192, 21.849], [9.544, 3.947, 22.324], [0.415, 0.447, 23.8], [10.05, 7.048, 16.153], [8.431, 9.196, 22.039], [7.103, 7.374, 16.646], [7.734, 10.416, 16.06], [4.293, 7.45, 22.337], [9.769, 7.504, 20.171], [8.111, 7.446, 23.855], [2.856, 3.948, 23.859], [4.728, 8.71, 18.154], [5.668, 3.95, 23.808], [1.745, 0.604, 19.59], [8.108, 3.947, 23.851], [1.706, 9.196, 23.432], [1.521, 6.296, 17.934], [0.414, 7.447, 23.8], [4.38, 2.14, 18.341], [7.084, 3.876, 19.966], [5.93, 5.573, 19.74], [6.769, 5.096, 17.886], [0.682, 2.332, 19.59], [0.457, 5.691, 21.843], [6.221, 9.453, 14.331], [1.707, 5.695, 23.431], [6.963, 5.697, 23.432], [4.527, 7.443, 20.291], [7.142, 0.436, 20.055], [7.218, 2.08, 18.145], [9.544, 0.448, 22.326], [3.179, 9.2, 22.047], [2.855, 0.448, 23.862], [3.18, 5.699, 22.045], [0.454, 2.195, 21.845], [8.11, 0.446, 23.854], [4.295, 0.448, 22.338], [9.698, 9.233, 18.219], [5.846, 9.279, 16.423], [0.662, 9.286, 19.665], [3.156, 7.51, 18.703], [4.296, 3.95, 22.335], [1.415, 0.688, 16.291], [3.403, 3.858, 18.343], [4.128, 4.245, 16.319], [0.456, 9.193, 21.845], [8.427, 2.196, 22.038], [1.708, 2.197, 23.431], [2.854, 7.448, 23.86], [0.432, 5.772, 19.713], [4.745, 7.58, 15.613], [2.84, 0.542, 17.597], [4.525, 3.969, 20.152], [8.504, 5.796, 14.369], [1.82, 4.159, 19.691], [4.896, 2.905, 13.846], [4.633, 0.337, 20.234], [8.463, 7.556, 18.169], [10.367, 2.17, 14.136], [6.92, 0.525, 10.274], [0.021, 6.972, 13.596], [2.093, 9.122, 18.142], [5.893, 2.869, 12.214], [0.822, 2.555, 15.835], [3.513, 7.124, 14.084], [4.392, 0.09, 16.413], [3.789, 5.198, 13.913], [5.812, 9.724, 12.19], [9.366, 1.968, 12.566], [4.355, 5.823, 18.255], [7.779, 3.361, 13.368], [7.112, 9.42, 18.163]]}, "structure_after_r2SCAN": {"cell_angstrom": [10.5, 10.5, 29.0], "elements": "O O Si O O O O O O O Si O O O Si Si O O Si Si O O Si Si O O Si O Si Si O Si Si Si Si Si O Si Si O Si O Si O O O O O Si O O O O O O Si O O O O O O O Si O O Si O O O O O O Hf Hf Hf O O O Hf O O O O O Hf O O O Hf Hf Hf O O O Hf O O O O O Hf O O O O O O O Hf O O O O Hf O Hf O O Hf Hf O O O Hf O O O O O Hf O Hf Hf Hf Hf O Hf O O O Hf O Hf O Zr O O O O O Zr O Hg O O Zr Zr Zr O O Hg Zr O O O", "tags": "1010001011010010111101101000001110001111111110101111000010000010000101112211222121112211111212222121121221212212111112122111222222211112111222211111111111111111111111", "positions_angstrom": [[8.778, 9.079, 9.956], [10.096, 2.97, 6.062], [10.256, 9.537, 10.609], [10.276, 7.886, 8.185], [8.275, 9.634, 7.542], [0.673, 5.413, 7.304], [6.279, 6.81, 10.228], [6.567, 9.819, 5.397], [1.228, 6.078, 9.628], [2.352, 2.939, 14.617], [7.968, 6.648, 6.411], [8.445, 3.831, 15.88], [10.433, 0.871, 7.607], [6.603, 4.826, 8.403], [9.244, 7.202, 14.418], [10.237, 1.318, 6.052], [5.923, 4.371, 11.03], [9.757, 2.158, 17.691], [0.844, 6.109, 16.114], [2.325, 5.415, 10.604], [8.426, 7.992, 5.555], [4.302, 2.0, 11.115], [7.785, 4.418, 14.521], [3.906, 7.888, 7.961], [3.797, 5.994, 10.352], [9.047, 0.356, 5.428], [1.273, 0.52, 8.438], [5.052, 3.951, 6.582], [8.095, 9.594, 5.929], [8.754, 8.41, 8.494], [2.038, 6.667, 15.219], [4.751, 7.25, 10.579], [3.31, 2.471, 9.916], [2.573, 0.771, 5.898], [4.541, 2.48, 7.032], [5.128, 10.182, 6.062], [0.275, 8.14, 11.179], [1.013, 7.438, 12.393], [7.719, 10.036, 14.271], [8.684, 8.698, 14.133], [6.776, 5.28, 9.976], [4.662, 7.762, 12.106], [3.765, 3.712, 14.545], [2.558, 3.843, 10.379], [1.862, 6.057, 12.036], [2.347, 10.496, 7.334], [6.237, 4.774, 14.791], [4.578, 6.407, 7.812], [9.069, 3.632, 10.024], [10.178, 3.332, 11.14], [7.926, 2.469, 10.477], [8.354, 5.089, 10.255], [7.896, 7.128, 7.98], [5.435, 1.147, 6.744], [3.135, 2.264, 6.236], [9.962, 4.317, 7.024], [7.798, 0.654, 13.1], [4.354, 2.448, 8.639], [2.32, 7.533, 7.722], [6.473, 6.124, 6.054], [8.878, 5.3, 6.301], [1.109, 0.936, 5.217], [4.246, 8.374, 9.483], [0.96, 6.769, 8.198], [9.624, 3.639, 8.471], [4.681, 8.892, 6.948], [5.628, 5.337, 7.205], [2.031, 1.616, 9.358], [3.78, 10.468, 5.138], [10.05, 0.269, 11.571], [0.556, 4.547, 15.922], [0.834, 9.88, 9.461], [5.566, 5.693, 21.566], [6.821, 2.191, 23.148], [8.293, 3.833, 17.97], [5.801, 2.12, 19.452], [8.289, 5.695, 21.753], [5.567, 2.191, 21.565], [5.529, 0.442, 23.522], [5.511, 5.858, 16.195], [5.527, 7.448, 23.522], [9.666, 3.874, 19.818], [2.117, 8.376, 13.065], [9.287, 5.693, 18.089], [0.274, 3.943, 23.514], [9.406, 7.443, 22.04], [1.856, 2.492, 17.617], [1.653, 7.451, 19.867], [6.924, 7.32, 19.385], [5.747, 9.155, 19.494], [8.324, 0.463, 18.075], [6.823, 9.19, 23.148], [9.64, 0.513, 19.811], [3.042, 2.194, 21.762], [5.57, 9.188, 21.564], [9.404, 3.943, 22.04], [0.275, 0.442, 23.515], [9.959, 7.059, 15.919], [8.291, 9.192, 21.754], [6.984, 7.377, 16.376], [7.687, 10.492, 15.827], [4.153, 7.446, 22.052], [9.644, 7.513, 19.87], [7.971, 7.441, 23.57], [2.716, 3.943, 23.574], [4.564, 8.757, 17.867], [5.528, 3.945, 23.523], [1.604, 0.566, 19.413], [7.968, 3.943, 23.566], [1.566, 9.192, 23.147], [1.416, 6.265, 17.661], [0.274, 7.443, 23.515], [4.299, 2.132, 18.088], [6.98, 3.896, 19.715], [5.809, 5.583, 19.484], [6.689, 5.136, 17.642], [0.548, 2.318, 19.327], [0.317, 5.687, 21.558], [6.177, 9.446, 14.103], [1.567, 5.691, 23.146], [6.823, 5.693, 23.147], [4.402, 7.449, 19.987], [7.033, 0.427, 19.752], [7.135, 2.114, 17.873], [9.404, 0.444, 22.042], [3.039, 9.196, 21.762], [2.715, 0.444, 23.577], [3.04, 5.695, 21.76], [0.314, 2.191, 21.56], [7.97, 0.442, 23.569], [4.155, 0.444, 22.053], [9.567, 9.213, 17.921], [5.758, 9.228, 16.136], [0.507, 9.238, 19.404], [3.023, 7.494, 18.426], [4.156, 3.945, 22.05], [1.476, 0.613, 16.042], [3.298, 3.84, 18.099], [4.049, 4.172, 16.119], [0.316, 9.188, 21.56], [8.287, 2.192, 21.753], [1.568, 2.192, 23.146], [2.714, 7.443, 23.575], [0.334, 5.756, 19.449], [4.635, 7.552, 15.367], [2.838, 0.492, 17.423], [4.421, 3.965, 19.865], [8.322, 5.918, 14.162], [1.693, 4.158, 19.424], [4.862, 2.778, 13.764], [4.52, 0.329, 19.902], [8.359, 7.531, 17.9], [10.162, 1.991, 14.132], [6.792, 0.516, 9.906], [-0.085, 6.902, 13.391], [1.956, 9.116, 17.914], [5.942, 2.789, 12.135], [0.714, 2.477, 15.695], [3.444, 7.067, 13.811], [4.35, 0.118, 16.162], [3.769, 5.114, 13.719], [5.713, 9.772, 11.93], [9.344, 1.954, 12.416], [4.242, 5.823, 17.991], [7.784, 3.415, 13.206], [6.98, 9.404, 17.87]]}, "run_times": ["melt and quench of 2 cells with the learned potential PET-MAD, 64 runs (166 atoms): 2,075 to 6,027 s each on 4 vCPUs (AMD EPYC, Intel Xeon).", "r²SCAN relaxation, 120 runs (166 atoms): 161 to 1,134 s each on 16 vCPUs (AMD EPYC, Intel Xeon).", "HSE06 single point, 3 runs (166 atoms): 475 to 554 s each on 16 vCPUs (AMD EPYC)."]}